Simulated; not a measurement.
{"formula": "Nb2SnC", "space_group": "P6_3/mmc", "property": "electron–phonon coupling and superconductivity", "method": {"name": "Harmonic phonons and their coupling to the electrons by linear response in PBEsol, with spin–orbit coupling, and then the isotropic Eliashberg equations, with an assumed μ* of 0.13, the conventional value (arXiv:cond-mat/9604124), which we take at the phonons' root mean square energy", "program": "dft", "known_error": "In our tests on 11 heavy superconductors it gave 0.4 to 3.4 times the measured transition temperatures, and typically 0.8 times."}, "notes": ["The mesh of phonons stands for a supercell 13 Å wide. The electrons' smearing of 0.4 eV, with which the phonons were calculated, can hide a weak charge-density wave. For the sums over the Fermi surface, the phonons and their coupling were interpolated onto a much denser mesh.", "Our own script gets the gap at 0 K, which is Δ and not 2Δ, from the isotropic transition by Mitrović's fit, the coherence length from that gap, and the penetration depth from λ and the plasma energy, as means over directions for a crystal without defects.", "It's in PBEsol since the DFT code's linear response in r²SCAN doesn't take spin–orbit coupling."], "caution": "Some of these results are doubtful; see the notes after them.", "values": {"electron_phonon_coupling_lambda": 0.4, "lambda_by_the_element_that_moves": {"Nb": 0.24, "Sn": 0.1, "C": 0.06}, "three_lowest_branches_share_of_lambda_percent": 14, "most_strongly_coupled_share_of_the_zone_that_gives_half_of_lambda_percent": 47, "superconducting_temperature_K": 0.44, "superconducting_temperature_at_other_mu_star_K": {"0.10": 1.0, "0.16": 0.15}, "superconducting_temperature_anisotropic_K": 0.57, "superconducting_temperature_by_mcmillans_formula_K": 0.51, "superconducting_temperature_by_allen_and_dynes_formula_K": 0.52, "superconducting_gap_meV": 0.067, "london_penetration_depth_nm": 43, "coherence_length_nm": 1500, "sommerfeld_coefficient_with_phonon_enhancement_mJ_per_K2_per_mol_of_formula_units": 5.6, "states_of_both_spins_at_fermi_level_per_eV_per_atom": 0.42, "plasma_energy_eV": 5.5, "root_mean_square_fermi_speed_1e6_m_per_s": 0.65, "coupling_weighted_logarithmic_mean_phonon_energy_meV": 23, "coupling_weighted_root_mean_square_phonon_energy_meV": 35, "lambda_times_mean_square_phonon_energy_meV2": 490, "phonon_energy_below_which_half_of_lambda_lies_meV": 22, "highest_phonon_energy_meV": 81}, "measured": ["Measured: Sommerfeld coefficient 0.787 mJ/(K²·mol of atoms) (MAX phase, low-temperature heat capacity).", "Measured: Sommerfeld coefficient 1.43 mJ/(K²·mol of atoms) (MAX phase, low-temperature heat capacity).", "Measured: superconducting temperature 7.8 K."], "structure": {"cell": {"a": 3.265, "c": 13.789}, "sites": [["Nb", "4f", "1/3", "2/3", 0.5824], ["Sn", "2c", "1/3", "2/3", 0.25], ["C", "2a", 0, 0, 0]], "relaxed_in": "r²SCAN", "starting_structure": "a calculated one from the Materials Project"}, "ground_state": {"method": "r²SCAN", "program": "dft", "energy_above_hull_meV_per_atom": 0, "magnetic_order": "none"}, "notes_on_the_results": {"notes": ["The values aren't for the structure given, but for the one to which it relaxes again in PBEsol without spin–orbit coupling, where its volume is 2.2% smaller.", "The anisotropic transition temperature is from equations that let the gap vary over the Fermi surface, and follow the density of states away from the Fermi level. At a quarter of that temperature, the middle 90% of the states at the Fermi level have gaps of 0.058 to 0.106 meV, a spread of 59% of their mean. With a transition under 1 K, that spread is unsure, and isn't among the values.", "With an eighth of the points on the mesh for the Fermi surface, λ comes out 1% higher, and the transition within 0.1 K. The full mesh's density of states is within 3% of the converged one. The phonons' own mesh wasn't refined. At q = (0, 0, 0.5) and q = (0.5, 0, 0.5) in the reciprocal axes of the cell that is given, where a distortion would double the primitive cell, the phonons are merely interpolated, so an instability there could be missed."]}, "run_times": {"this_property": ["PBEsol single point, 2 runs (8 atoms): 6 s (98 k-points) and 9 s (900 k-points) on 4 vCPUs (AMD EPYC).", "PBEsol relaxation (8 atoms, 432 k-points, 5 steps): 11 s on 4 vCPUs (AMD EPYC).", "PBEsol+SOC DFPT electron–phonon coupling with its ground state, Boltzmann resistivity and Eliashberg equations (8 atoms, 432 k-points, 16-point q-mesh, 8,192-point fine k- and q-mesh): 2.1 h on 60 vCPUs (Intel Xeon).", "Together these used 128 vCPU-hours."]}}